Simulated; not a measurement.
{"formula": "CaMgAgGa", "space_group": "F-43m", "property": "Bader charges", "method": {"name": "r²SCAN, with Bader's analysis of the density", "program": "our DFT code", "known_error": "In our tests on over 100 crystals, our DFT code's and VASP's mean charges of an element differed by 0.01 e in the median, and by about 0.3 e at most, in perchlorates, where our DFT code's match a calculation with all the electrons."}, "notes": ["A Bader charge is not an oxidation state: in a salt it's usually smaller, and in an alloy it also counts how the atoms share the space.", "Our own script averages the atoms' charges, and gives any maximum of the density on a bond between two like atoms of a non-metal or metalloid to those atoms.", "Electrons between the atoms, as in an electride, count as an atom's unless the density has a maximum there."], "structure": {"cell": {"a": 6.97}, "sites": [["Ca", "4a", 0, 0, 0], ["Mg", "4b", 0.5, 0.5, 0.5], ["Ag", "4c", 0.25, 0.25, 0.25], ["Ga", "4d", 0.75, 0.75, 0.75]], "relaxed_in": "r²SCAN", "starting_structure": "a calculated one from the Alexandria database"}, "values": {"mean_charges_e": {"Ca": 1.3, "Mg": 1.46, "Ag": -1.28, "Ga": -1.48}, "mean_basin_volumes_Å3": {"Ca": 13.5, "Mg": 7.7, "Ag": 30.9, "Ga": 32.6}}, "ground_state": {"method": "r²SCAN", "program": "our DFT code", "energy_above_hull_meV_per_atom": 86, "magnetic_order": "none"}, "run_times": {"this_property": ["Our DFT code, r²SCAN single point with Bader charges (4 atoms, 14×14×14 k-mesh): 15 s on 4 vCPUs (AMD EPYC)."]}}